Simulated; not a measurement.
{"formula": "MnC4N6", "space_group": "P4_2/mnm", "property": "electric field gradients and quadrupole couplings", "method": {"name": "r²SCAN", "program": "dft", "known_error": "In our tests on 74 crystals, none a known magnet or with a U, 83 quadrupole couplings lay typically 10% from the measured ones, but small ones can be far off, and in four salts with nearly degenerate d orbitals Fe's Mössbauer splittings were mostly 1.6 to 3 times too large."}, "notes": ["The gradients are for atoms at rest. Vzz is the tensor's principal value of largest size. A coupling is the size of eQVzz/h, for the isotope's tabulated quadrupole moment Q (Stone, IAEA, INDC(NDS)-0833, 2021). A site's number counts its element's sites in the structure's order.", "The gradients are those of the magnetic state, whose order, uneven filling of the orbitals or slight distortion can give a site a gradient or an asymmetry that the structure's symmetry forbids. Where it makes a site's atoms differ, the largest is given. An NQR line leaves out the hyperfine field of that order, which would split it.", "The remaining notes are on the crystal's structure and ground state.", "r²SCAN can choose the wrong magnetic order, or give one to a crystal that really has none."], "caution": "Some of these results are doubtful; see the notes after them.", "structure": {"cell": {"a": 6.953, "c": 7.541}, "sites": [["Mn", "2a", 0, 0, 0], ["C", "8j", 0.302, 0.302, 0.1504], ["N", "4f", 0.2372, 0.2372, 0], ["N", "8j", 0.3494, 0.3494, 0.2918]], "relaxed_in": "r²SCAN", "starting_structure": "a calculated one from the Materials Cloud three-dimensional crystals database, as copied in the data set Massive Atomic Diversity"}, "values": {"sites": {"Mn": {"Vzz_1e21_V_per_m2": 5.53, "asymmetry": 0.04, "Vzz_axis": "at right angles to c (towards a neighbouring N)", "isotope": "55Mn", "quadrupole_coupling_size_MHz": 44.1, "highest_NQR_line_MHz": 13.2}, "C": {"Vzz_1e21_V_per_m2": -2.57, "asymmetry": 0.08}, "N1": {"Vzz_1e21_V_per_m2": 8.02, "asymmetry": 0.66, "isotope": "14N", "quadrupole_coupling_size_MHz": 3.96, "highest_NQR_line_MHz": 3.62}, "N2": {"Vzz_1e21_V_per_m2": 3.03, "asymmetry": 1.0, "isotope": "14N", "quadrupole_coupling_size_MHz": 1.5, "highest_NQR_line_MHz": 1.5}}}, "ground_state": {"method": "r²SCAN", "program": "dft", "energy_above_hull_meV_per_atom": 301, "magnetic_order": "antiferromagnetic"}, "notes_on_the_results": {"notes": ["Among the atoms of Mn, Vzz lies along 2 different directions.", "By Löwdin's projections, Mn's d orbitals hold 5.20 electrons, and dxy + dx²−y² − (dxz + dyz)/2 − dz² is +0.02, with z along the axis of Vzz. These counts move charge from anions to cations, so they compare only between sites with like neighbours, and to about 0.03 electron. A positive imbalance makes Vzz more positive, but uneven p orbitals, which aren't counted, often outweigh it.", "Where the asymmetry is near 1, Vzz's sign and axis say little.", "The remaining notes are on the crystal's structure and ground state.", "Without a U, the gap in r²SCAN of a compound with moments on an open d shell can be several times too narrow."]}, "run_times": {"this_property": ["r²SCAN single point with electric field gradients (22 atoms, 108 k-points, spin-polarised): 17 s on 16 vCPUs (AMD EPYC).", "r²SCAN single point (22 atoms, 108 k-points, spin-polarised): 22 s on 16 vCPUs (AMD EPYC).", "Together these used 10 vCPU-minutes."]}}